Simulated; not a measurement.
{"formula": "La2Co2Ni", "space_group": "C2/m", "property": "relaxed structure and formation energy", "method": {"name": "r²SCAN", "program": "dft", "known_error": "On magnetic metals in our tests, it missed measured formation enthalpies by 0.08 eV per atom and volumes by 2% on average. Its competing phases and elements may have used any of our builds. Put on one zero, their energies agreed within 0.13 meV per atom in nine of ten, but about one magnetic run in fifty ended in another state."}, "notes": ["The hull is built from a list of measured and predicted phases of these elements, in the same method. Most of those were relaxed by a learned potential and then loosely by DFT, which in a few left the potential's cell as it was.", "In our tests the cohesive energies of 22 transition metals missed by 0.4 eV per atom on average, and a compound carries its elements' errors in proportion.", "The states at the Fermi level are averaged over about 0.1 eV.", "A label such as La1 counts that element's sites, in the structure's order.", "The formation energy is relative to double hcp La, ferromagnetic fcc Co (lower in r²SCAN than its usual form) and ferromagnetic fcc Ni.", "r²SCAN puts the magnetic metals Cr, Fe and Co too low in energy beside many of their compounds, so one that has been made can seem unstable, most of all where that element is among its competing phases. In our tests, the formation energies of CoSb, Co₂P, Zr₂Co, HfCo₂, FeGe, FeSi and Cr₃Si lay about 0.1 to 0.2 eV per atom above measured ones, but those of Pt's alloys with Cr or Fe (CrPt₃, FePt, FePt₃ and Fe₃Pt) lay about as far below.", "r²SCAN can give a metal moments that are too large, or that the real one lacks, and can choose the wrong order."], "caution": "Some of these results are doubtful; see the notes after them.", "values": {"formation_energy_eV_per_atom": -0.066, "energy_above_hull_meV_per_atom": 68, "cohesive_energy_eV_per_atom": 4.46, "band_gap_eV": 0.0, "states_at_fermi_level_per_eV_per_atom": 0.65, "unenhanced_sommerfeld_coefficient_mJ_per_K2_per_mol_of_atoms": 1.52, "density_g_per_cm3": 7.71, "volume_Å3_per_atom": 19.57, "magnetic_order": "antiferromagnetic", "kind_of_order_is_decided_in_this_method": true, "net_moment_μB_per_formula_unit": 0.0, "dimensions_of_bonding": 3, "is_polar": false, "nearest_neighbours_Å": {"Co–Co": 2.33, "Co–Ni": 2.46, "La–Ni": 2.88}, "neighbours": {"La1": "4 Ni (2 at 2.94, 1 at 3.58 and 1 at 3.62 Å), 6 Co (2 at 2.99, 2 at 3.04 and 2 at 3.07 Å) and 5 La (2 at 3.48, 2 at 3.50 and 1 at 3.51 Å)", "La2": "2 Ni at 2.88 Å, 6 Co (4 at 3.11 and 2 at 3.17 Å) and 5 La (1 at 3.29, 2 at 3.46 and 2 at 3.48 Å)", "Co": "2 Co at 2.33 and 2.39 Å, 2 Ni at 2.46 and 2.66 Å and 6 La at 2.99 to 3.17 Å", "Ni1": "4 Co at 2.46 Å and 8 La (4 at 2.94, 2 at 3.62 and 2 at 3.71 Å)", "Ni2": "4 Co at 2.66 Å and 8 La (4 at 2.88, 2 at 3.58 and 2 at 3.66 Å) [distorted icosahedron]"}, "lowest_mixture_of_other_formulas": [{"formula": "LaCo3", "space_group": "R-3m", "share_of_atoms": 0.4, "formation_energy_eV_per_atom": -0.036, "structure_is_from": "Alexandria"}, {"formula": "LaNi", "space_group": "Cmcm", "share_of_atoms": 0.4, "formation_energy_eV_per_atom": -0.264, "structure_is_from": "the Materials Project"}, {"formula": "LaCo", "space_group": "P6_3/mmc", "share_of_atoms": 0.2, "formation_energy_eV_per_atom": -0.07, "structure_is_from": "our own calculations"}], "energy_above_that_mixture_meV_per_atom": 68}, "structure": {"cell": {"a": 10.149, "b": 4.728, "c": 9.118, "beta": 116.57}, "sites": [["La", "4i", 0.3069, 0, 0.8987], ["La", "4i", 0.3189, 0, 0.4138], ["Co", "8j", 0.0014, 0.2469, 0.2383], ["Ni", "2a", 0, 0, 0], ["Ni", "2c", 0, 0, 0.5]], "relaxed_in": "r²SCAN", "before_relaxation": {"source": "a calculated one from the Alexandria database", "space_group": "C2/m", "cell": {"a": 9.636, "b": 4.229, "c": 5.281, "beta": 118.34}, "sites": [["La", "4i", 0.1963, 0, 0.6993], ["Co", "4i", 0.4899, 0, 0.7558], ["Ni", "2a", 0, 0, 0]]}}, "notes_on_the_results": {"notes": ["DFT reaches this structure both by itself and after a learned potential has taken the relaxation's first steps. No distortion of lower symmetry was looked for, except any that an order of spins or orbitals brings, so the crystal may be unstable against one.", "The crystal's relaxation began in space group C2/m with 5 atoms in the primitive cell, and didn't keep that symmetry.", "Another structure of this formula, one from Alexandria in space group C2/m too, with much the same sites but 2% smaller in volume, lies 7 meV per atom above the crystal.", "The pattern of the opposed spins is in doubt, since the order that was lowest in rougher runs seems to lack a change of structure by which the ground state gained."]}, "run_times": {"relaxation_and_ground_state": ["The learned potential PET-OMat, first guess at the structure, which DFT may not use (5 atoms): 13 s on 4 vCPUs (AMD EPYC).", "r²SCAN single point, 12 runs (5 atoms): from 11 s (96 k-points, spin-polarised) to 41 s (432 k-points, spin-polarised, light settings) on 4 vCPUs (AMD EPYC), summing to 4.7 min.", "r²SCAN single point, 16 runs (spin-polarised, light settings): from 10 s (5 atoms, 672 k-points) to 1.7 min (20 atoms, 168 k-points) on 16 vCPUs, summing to 8.0 min.", "r²SCAN relaxation, 12 runs (spin-polarised): from 15 s (5 atoms, 160 k-points, 8 steps) to 3.8 min (20 atoms, 112 k-points, 12 steps) on 16 vCPUs (AMD EPYC), summing to 18 min.", "r²SCAN relaxation (5 atoms, 144 k-points, spin-polarised, 2 steps): 14 s on 4 vCPUs (AMD EPYC).", "r²SCAN single point with band energies, 2 runs (20 atoms, 256 k-points, bands at 157 k-points, spin-polarised): 3.3 min each on 16 vCPUs (AMD EPYC).", "Together these used 9.1 vCPU-hours."]}}